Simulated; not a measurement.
{"formula": "Pr3Mn2Sb3O14", "space_group": "R-3m", "property": "magnetic ordering temperature, exchange couplings and magnons", "method": {"name": "r²SCAN+U (U = 1.7 eV on Mn) fit to collinear orders' energies, with a classical Monte Carlo", "program": "Our DFT code and UppASD 6.0.2", "known_error": "On oxides and fluorides with a U it was mostly too low, and came within a quarter of the measured ordering temperature for 7 of 9 in our first test but only 1 of 11 in a second, where it gave 0.1 to 2 times the measured one, and it was far too high for a ferromagnetic iodide."}, "notes": ["These values belong to the calculated collinear order, which may well not be the real one, and another order would have others.", "The couplings are from the energies of collinear orders, with the relaxed crystal held. 13 runs were made, in cells of up to 44 atoms. The k-meshes have 24 to 50 points.", "The model leaves out anisotropy, which can hold a collinear order against a small gain.", "The Curie–Weiss temperature is much rougher than an ordering temperature, and can have the wrong sign where couplings compete.", "A coupling's neighbours are the number of such pairs that an atom of its first site has, on average.", "With the same couplings, quantum spins S would have mean-field and Curie–Weiss temperatures (S + 1)/S times as large as these classical ones.", "With a U the couplings and magnons may still be too strong. Classical spins order too low, which can hide that in the temperature.", "An element's sites are numbered as they come in the structure.", "The values leave out spin–orbit coupling.", "The remaining notes are on the crystal's structure and ground state.", "Pr is calculated as trivalent, with its 4f electrons held in the core, so their moment and levels are left out. Its PAW file is pslibrary's, regenerated with an added f projector that was set by agreement with VASP.", "Pr's filled 4f level can really lie above the anions' bands, and narrow the gap greatly.", "In our tests on oxides of divalent Mn or Ni, the gap in r²SCAN with a U was mostly too narrow, by up to 1.8 eV.", "The ground state's values with spin–orbit coupling are our DFT code's without it, plus the changes that VASP finds in r²SCAN+U, since our DFT code can't add it with our PAW files that hold 4f electrons in the core.", "r²SCAN+U can choose the wrong magnetic order, or give one to a crystal that really has none."], "caution": "The crystal's structure or ground state is in some doubt; see the notes after the results.", "values": {"curie_temperature_without_4f_moments_K": null, "mean_field_temperature_without_4f_moments_K": null, "curie_weiss_temperature_without_4f_moments_K": -7.5, "model_keeps_the_order": false, "magnon_bandwidth_meV": null, "mean_spins_with_what_they_induce_μB": {"Mn1": 5.0, "Mn2": 5.0}, "chief_couplings": [{"pair": "Mn1–Mn2", "distance_Å": 5.26, "neighbours": 6, "spins": "opposed", "J_meV": -0.19}, {"pair": "Mn1–Mn1", "distance_Å": 7.33, "neighbours": 6, "spins": "parallel", "J_meV": -0.04}, {"pair": "Mn1–Mn1", "distance_Å": 7.54, "neighbours": 6, "spins": "parallel", "J_meV": -0.12}, {"pair": "Mn2–Mn2", "distance_Å": 7.33, "neighbours": 6, "spins": "parallel", "J_meV": -0.08}, {"pair": "Mn2–Mn2", "distance_Å": 7.54, "neighbours": 6, "spins": "parallel", "J_meV": -0.02}]}, "structure": {"cell": {"a": 7.544, "c": 17.688}, "sites": [["Pr", "9d", 0.5, 0, 0.5], ["Mn", "3a", 0, 0, 0], ["Mn", "3b", 0, 0, 0.5], ["Sb", "9e", 0.5, 0, 0], ["O", "6c", 0, 0, 0.1133], ["O", "18h", 0.1314, 0.8686, 0.686], ["O", "18h", 0.1477, 0.8523, 0.4422]], "relaxed_in": "r²SCAN+U (U = 1.7 eV on Mn)", "starting_structure": "a calculated one from the Materials Project"}, "ground_state": {"method": "r²SCAN+U", "program": "our DFT code", "energy_above_hull_meV_per_atom": 0, "magnetic_order_without_4f_moments": "ferrimagnetic", "kind_of_order_is_decided_in_this_method": false}, "notes_on_the_results": {"notes": ["They are fitted to E = −Σ J e·e over pairs of unit vectors, so a positive J favours parallel spins. There are 6 couplings, out to 8.8 Å, which take in those of longer bonds. Of the couplings, 1 is too small to tell from none, and taken as none. The fit misses the energies by 0.02 meV per spin, where those energies span 1.3 meV per spin. The 4f spins of Pr are left out, since those electrons are held in the core. So these results are for the other spins alone. In the real crystal the 4f spins couple to those, which can change the order, its temperature and its magnons, most where the other spins' own couplings are weak. One of the orders lies 0.11 meV per spin below the calculated order.", "All of one atom's couplings add up to: Mn1 +0.20, Mn2 +0.57 meV. In such a sum each counts as positive where it favours this order. In the model, parallel spins lie 1.2 meV per spin above this order, with the structure held.", "Cooled in UppASD, the model ends in another collinear order, 0.13 meV per spin below this order. That gain is 40.6% of the cooled state's energy. In that state the Mn1–Mn2 pairs at 5.26 Å that are opposed in this order have a mean cosine of −0.33, and the Mn1–Mn1 pairs at 7.54 Å that are parallel in this order have a mean cosine of −0.33.", "In a classical Monte Carlo (UppASD) the cooled state orders at 1.2 K, against 2.5 K in mean field. Since that state isn't the collinear order that was calculated, neither of its temperatures is given as a value.", "The remaining notes are on the crystal's structure and ground state.", "The magnetic order is undecided, since the lowest states are too close to rank with confidence."]}, "run_times": {"this_property": ["Our DFT code, r²SCAN+U single point, 2 runs (22 atoms, 50 k-points, spin-polarised): 27 s each on 4 vCPUs (AMD EPYC).", "Our DFT code, r²SCAN+U single point, 11 runs (44 atoms, spin-polarised): from 12 s (25 k-points) to 29 s (24 k-points) on 16 vCPUs (AMD EPYC), summing to 3.6 min.", "UppASD, classical Heisenberg Monte Carlo temperature scan with the model's ground state (2 spins and 18 couplings per cell, supercells of some thousands of spins): 29 s on 16 vCPUs (AMD EPYC).", "Together these used 68 vCPU-minutes."]}}